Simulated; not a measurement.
{"property": "capture of carriers at a defect's level", "host": "wurtzite GaN", "formula": "GaN", "space_group": "P6_3mc", "defect": "K on a site of Ga", "symbol": "K_Ga", "level": "(-1/-2)", "series": ["Capture at the levels of K_Ga in wurtzite GaN", "Capture at the (-1/-2) level of K_Ga in wurtzite GaN, alone and with a neighbouring defect", "Capture at the (-1/-2) level of defects on a site of Ga in wurtzite GaN", "Capture at the (-1/-2) level of K on a cation's site, in several hosts"], "method": "Every value is calculated by DFT, and not measured, in our plane-wave PAW DFT code. Each is under its method's name: the screened hybrid HSE06; DD-r²SCAN, which is r²SCAN with a share of 1/ε∞ = 0.184 of unscreened exact exchange; the middle-range hybrid HISS; or plain r²SCAN, whose gap is too narrow. The cell has 156 sites, on r²SCAN's lattice, with one mean-value k-point and smooth cutoffs centred on 480 eV (HSE06 and HISS) and 510 eV (DD-r²SCAN and r²SCAN). Each charge's start came from a search of many sites, shapes and spins in r²SCAN and HSE06. HSE06 relaxed those starts. To find two states that a downhill path joins, one charge's structure is then given the other charge and relaxed. Each method relaxed both states at those spins, and followed each along the line through the minima, with closed shells kept unpolarised. Lower electronic states were searched for at both minima's structures, and not at the other points. The points take a looser SCF tolerance than the default, which moved a test's energy by under 0.2 meV. Where the carrier leaves its orbital on the defect, the difference of the two curves is extended as a straight line. Levels have Kumagai and Oba's correction (Phys. Rev. B 89, 195205), and count from that method's own band edges. The ions beyond the cell are added, as a second vibration that a point charge displaces, to the relaxation energies, Huang–Rhys factors, light, barriers and cross-sections. Cross-sections follow Alkauskas, Yan and Van de Walle (Phys. Rev. B 90, 075202), on each method's anharmonic curves. All take HSE06's electron–phonon coupling with the bands within 26 meV of the edge, uncorrected for the cell's charge, and a point charge's Sommerfeld factor at HSE06's harmonic mean mass. That analysis is by our own code. There is no spin–orbit coupling, dispersion term, vibrational entropy or narrowing of the gap by vibrations.", "lab_check": {"result": "This kind missed most of the marks that were set before it was compared with measurements. Only its levels passed. The figures are HSE06's, mostly for Si, Ge and GaN, and no gate oxide or silicon nitride was checked.", "levels": "Passed in HSE06 and DD-r²SCAN, and missed in the other two. 55 of 57 were found, and missed by 0.13 eV on average (10% of the gap), and by up to 0.67. DD-r²SCAN's missed by 0.13, HISS's by 0.18 and r²SCAN's by 0.28. Differences within a host missed by 0.14 eV, which is 90% of their mean size, though those over 0.2 eV had the right sign in 93% of pairs. The only three in oxides (Ga₂O₃ and ZnO) were all about 0.4 eV too shallow (34 to 71% of their depth). HSE06's gaps of GaN and AlN are 8% too narrow, and the other hybrids' 5 to 16% too wide. Oxides' gaps may be further off.", "relaxation_energies": "Missed. 20 were too large by 0.17 eV on average (53% of the measured mean), as an offset and not a factor, and the other hybrids' were larger still. In GaN about 0.07 eV of that comes from how the measured ones are defined. Changes within a host were good to 28%, and those over 0.1 eV had the right sign in 96% of pairs. Ten phonon energies were 37% too low, largely as they leave out the ions beyond the cell.", "light": "Missed. All 16 energies were too low, by 0.45 eV on average (17%; DD-r²SCAN's missed by 12% and HISS's by 11%) and by up to 1.3 in ZnO, though changes over 0.2 eV within a host all had the right sign. Ten widths in GaN were within 11% on average, but their order was unreliable.", "cross_sections": "Missed badly. 30 of 44 got a value. The 16 that release under three times their relaxation energy were off by a median factor of 10, and by up to 10⁵. The other 14 were off by a median factor of about 6,000, and by up to 10¹⁰ or more, nearly all too low, as were all 7 at attractive centres.", "barriers": "Missed. The cross-sections' own had a value for only 11, which missed by 0.02 eV on average, or as much as their size. Of the 16 classical barriers on the curves, 8 were under 0.1 eV, and the rest were 0.12 to 2.3 eV. So a high barrier or a small cross-section here doesn't show that the real capture is slow."}, "known_error": "A random sample, of 69 levels of 25 defects, was repeated in HSE06 in a cell about twice as large, at one k-point. In gaps over 2 eV the levels moved by 0.3% of the gap on average, the relaxation energies by 1.5% of their mean and the barriers by 5% of theirs. In narrower gaps those were 1.3%, 7% and 27%, the last mostly in a few cases. Cross-sections typically moved under twofold, but at worst by over 10⁵ (in Ge). By the later, fuller set of those repeats, about one in nine distances between the minima, and one in seven Huang–Rhys factors, moved by 10% or more. Searching 26 crossings in all coordinates changed their barriers by about 20% of their mean, and lowered 5 by over 0.1 eV. In a small cell, VASP's HSE06 repeated 172 sums of the two relaxation energies to 0.3% of their mean in the wider gaps, and to 0.5% in the narrower. In one more it ended in another electronic state, and was 55% higher. A barrier that rests on an extended curve is rough. Searching 47 defects again, with three times the random moves, found a state that was over 0.1 eV lower at 5 of their 154 stable charges (3%), all in oxides.", "definitions": "Q is the mass-weighted distance along the straight line from the higher charge's minimum (x = 0) to the lower's (x = 1). A charge's relaxation energy is its energy at the other's structure above its own minimum. Its phonon energy is from the cell's curvature along Q about that minimum, and its Huang–Rhys factor counts the phonons in its relaxation. A barrier on the curves is the least classical energy at which the two states meet, with the carrier at its band's edge. Tunnelling or a crossing off the line can make a real activation energy far lower, and a repulsive centre's field adds to it. Marcus's is (released − λ)²/4λ, for the mean relaxation energy λ, where the two are within twofold. A capture is inverted if it releases more than the final charge's relaxation energy. Light's energies are vertical ones, between the level and that band's edge. They're given where they lie in the gap and both charges keep the carrier on the defect, and don't show that it glows. A width is at half height, for a Gaussian. It takes one vibration along the line for all those in the cell, and so is narrower than they would give wherever soft and stiff ones both take part. A cross-section is for direct capture by many phonons alone, into one final structure, and is the coefficient over √(3kT/m), with the density-of-states mass. It leaves out capture through excited or hydrogen-like states, other vibrations, Auger capture and light, so a real one can be far larger. The carrier is taken to be in its band, though many oxides trap holes by themselves. A host's atom between the sites, with an empty site beside it, has sometimes just swung aside by about 1 Å, with its bonds whole. A small v is a vacancy.", "band_gap_eV": {"HSE06": 3.21, "DD-r²SCAN": 3.69, "HISS": 4.06, "r²SCAN": 2.36}, "level_above_valence_band_eV": {"HSE06": 1.58, "DD-r²SCAN": 1.89, "HISS": 2.01, "r²SCAN": 1.13}, "distance_between_the_minima_u½Å": {"HSE06": 2.2, "DD-r²SCAN": 2.22, "HISS": 2.16, "r²SCAN": 2.06}, "longest_move_of_an_atom_Å": {"HSE06": 0.19, "DD-r²SCAN": 0.19, "HISS": 0.17, "r²SCAN": 0.19}, "part_of_each_relaxation_energy_from_ions_beyond_the_cell_eV": 0.14, "states": [{"charge": -1, "net_spin_μB": 1, "structure_in_HSE06": "One K lies on a 4-fold site of Ga, with 5 N at 2.32 to 3.12 Å.", "relaxation_energy_eV": {"HSE06": 0.61, "DD-r²SCAN": 0.67, "HISS": 0.75, "r²SCAN": 0.33}, "phonon_energy_meV": {"HSE06": 29, "DD-r²SCAN": 30, "HISS": 32, "r²SCAN": 24}, "Huang_Rhys_factor": {"HSE06": 18.0, "DD-r²SCAN": 19.0, "HISS": 20.0, "r²SCAN": 9.2}}, {"charge": -2, "net_spin_μB": 0, "structure_in_HSE06": "One K lies on a 4-fold site of Ga, with 5 N at 2.40 to 3.22 Å.", "relaxation_energy_eV": {"HSE06": 0.71, "DD-r²SCAN": 0.74, "HISS": 0.79, "r²SCAN": 0.57}, "phonon_energy_meV": {"HSE06": 32, "DD-r²SCAN": 33, "HISS": 35, "r²SCAN": 29}, "Huang_Rhys_factor": {"HSE06": 19.0, "DD-r²SCAN": 20.0, "HISS": 20.0, "r²SCAN": 16.0}}], "electron_capture": {"reaction": "K_Ga(-1) + e⁻ → K_Ga(-2)", "centre": "repulsive", "energy_released_eV": {"HSE06": 1.63, "DD-r²SCAN": 1.8, "HISS": 2.05, "r²SCAN": 1.23}, "Marcus's_barrier_eV": {"HSE06": 0.36, "DD-r²SCAN": 0.43, "HISS": 0.53, "r²SCAN": 0.34}, "emitted_light_eV": {"HSE06": 0.93, "DD-r²SCAN": 1.06, "HISS": 1.26, "r²SCAN": 0.67}, "its_width_at_0_K_eV": {"HSE06": 0.41, "DD-r²SCAN": 0.42, "HISS": 0.44, "r²SCAN": 0.39}, "absorbed_light_that_frees_the_carrier_eV": {"HSE06": 2.24, "DD-r²SCAN": 2.47, "HISS": 2.79, "r²SCAN": 1.56}, "doubts_on_the_cross_section": "The coupling is that of one of several orbitals of nearly the same energy, so the carrier's own may differ.", "direct_multiphonon_cross_section_at_300_K_cm²": {"HSE06": 8.5e-21, "DD-r²SCAN": 1.5e-21, "HISS": 1.1e-22, "r²SCAN": 1.4e-19}, "its_range_among_the_hybrids_in_decades": 1.9, "in_HSE06": {"coupling_eV_per_u½Å": 0.0057, "coupling_taken_at": "K_Ga(-2)", "Sommerfeld_factor_at_300_K": 0.034, "coefficient_at_300_K_cm³_per_s": 2.2e-13, "cross_section_cm²": {"150 K": 6.1e-22, "450 K": 5.2e-20}, "its_activation_energy_near_300_K_eV": 0.11}}, "hole_capture": {"reaction": "K_Ga(-2) + h⁺ → K_Ga(-1)", "centre": "attractive", "energy_released_eV": {"HSE06": 1.58, "DD-r²SCAN": 1.89, "HISS": 2.01, "r²SCAN": 1.13}, "barrier_rests_on_an_extended_curve_in": "HSE06, DD-r²SCAN, HISS and r²SCAN", "Marcus's_barrier_eV": {"HSE06": 0.32, "DD-r²SCAN": 0.5, "HISS": 0.5, "r²SCAN": 0.26}, "emitted_light_eV": {"HSE06": 0.97, "DD-r²SCAN": 1.22, "HISS": 1.27, "r²SCAN": 0.8}, "its_width_at_0_K_eV": {"HSE06": 0.35, "DD-r²SCAN": 0.38, "HISS": 0.42, "r²SCAN": 0.28}, "absorbed_light_that_frees_the_carrier_eV": {"HSE06": 2.29, "DD-r²SCAN": 2.63, "HISS": 2.8, "r²SCAN": 1.7}, "doubts_on_the_cross_section": "An attractive centre often captures much faster through its hydrogen-like states.", "direct_multiphonon_cross_section_at_300_K_cm²": {"HSE06": 2.1e-18, "DD-r²SCAN": 9.8e-20, "HISS": 1.3e-19, "r²SCAN": 2.7e-18}, "its_range_among_the_hybrids_in_decades": 1.3, "in_HSE06": {"coupling_eV_per_u½Å": 0.012, "coupling_taken_at": "K_Ga(-1)", "Sommerfeld_factor_at_300_K": 23.0, "coefficient_at_300_K_cm³_per_s": 2.1e-11, "cross_section_cm²": {"150 K": 1.2e-18, "450 K": 5.7e-18}, "its_activation_energy_near_300_K_eV": 0.05}}, "agreement_between_methods": {"the_level_lies": {"in the gap's lower half": "HSE06, HISS and r²SCAN", "in the gap's upper half": "DD-r²SCAN"}, "the_lower_barrier_on_the_curves_is": {"the electron's": "HSE06, DD-r²SCAN, HISS and r²SCAN"}, "the_electron's_capture_is": {"inverted": "HSE06, DD-r²SCAN, HISS and r²SCAN"}, "the_hole's_capture_is": {"inverted": "HSE06, DD-r²SCAN, HISS and r²SCAN"}, "range_of_λ_among_the_hybrids_as_percent_of_its_mean": 16}, "atoms_in_HSE06": {"orbital_that_takes_the_carrier": "By Löwdin's projections at x = 0.5 and one k-point, which can make like atoms differ, it has 71% on N1 (mostly p), and 4% on the half of the atoms that is furthest from the defect.", "bonds_and_near_distances_that_change_most_Å_from_-1_to_-2": ["Ga2–N1 1.958 → 1.856", "N5–K1 3.117 → 3.215", "Ga1–N1 1.938 → 1.853", "Ga3–N1 1.938 → 1.853", "N1–K1 2.324 → 2.403", "N5–Ga2 1.939 → 1.978"], "columns": "atom | place at x = 0, in Å from the defect's middle | move to x = 1, in Å | moments at x = 0 and 1, in μB | Bader charges likewise", "nearest_atoms": ["K1 | 0.00 0.00 0.00 | -0.14 -0.08 0.09 | 0.06 0.00 | 0.73 0.72", "N1 | 1.91 1.09 -0.75 | -0.09 -0.05 0.03 | 0.72 0.00 | -1.25 -1.71", "N2 | -2.06 1.01 -0.69 | -0.04 0.03 -0.03 | 0.01 0.00 | -1.71 -1.71", "N3 | -0.15 -2.29 -0.69 | 0.01 -0.06 -0.03 | 0.01 0.00 | -1.71 -1.71", "N4 | -0.15 -0.09 2.41 | 0.00 0.00 0.10 | 0.01 0.00 | -1.72 -1.72", "N5 | -0.14 -0.09 -3.11 | 0.00 0.00 -0.01 | 0.01 0.00 | -1.68 -1.68", "Ga1 | 1.50 2.78 0.09 | 0.01 -0.09 -0.04 | 0.02 0.00 | 1.68 1.68", "Ga2 | 1.50 0.85 -2.65 | 0.00 0.00 0.11 | 0.02 0.00 | 1.68 1.68", "Ga3 | 3.17 -0.12 0.09 | -0.07 0.06 -0.04 | 0.02 0.00 | 1.68 1.68"]}, "curves_in_HSE06": {"columns": "x | Q in u½Å | the cell's energy in eV above its own minimum, of K_Ga(-1) | of K_Ga(-2). Brackets mark a point that the curve leaves out, as one charge's electrons are changing their state there or before it, and a dash one that wasn't obtained.", "points": ["-2.36 | -5.20 | 2.590 | 5.564", "-1.71 | -3.77 | 1.392 | 3.767", "-1.11 | -2.45 | 0.595 | 2.358", "-0.53 | -1.18 | 0.139 | 1.286", "0.00 | 0.00 | 0.000 | 0.563", "0.25 | 0.55 | 0.031 | 0.321", "0.50 | 1.10 | 0.122 | 0.145", "0.75 | 1.65 | 0.272 | 0.037", "1.00 | 2.20 | 0.465 | 0.000", "1.49 | 3.28 | (0.659) | 0.147", "1.99 | 4.37 | – | 0.610", "2.48 | 5.45 | – | 1.411", "2.98 | 6.57 | – | 2.612"]}, "host_crystal": {"primitive_cell_Å": ["3.1839 0.0000 0.0000", "-1.5920 2.7574 0.0000", "0.0000 0.0000 5.1846"], "supercell_matrix": [[3, -1, 1], [-2, -3, 2], [1, -2, -2]], "nearest_image_Å": 12.6, "means_over_directions_in_r²SCAN": {"optical_permittivity": 5.43, "static_permittivity": 9.95, "mean_longitudinal_optical_phonon_meV": 91}, "masses_of_one_band_and_valley_in_HSE06": {"electron": {"density_of_states": 0.2, "harmonic_mean": 0.2}, "hole": {"density_of_states": 1.4, "harmonic_mean": 0.51}}}, "run_times": ["HSE06 relaxation and search for lower electronic states in our DFT code, 3 runs (156 atoms): 19 to 33 s each on one H200.", "HSE06 in our DFT code: both charges' relaxations, the points of both curves, and the searches for lower electronic states (156 atoms): 179 s on one H200.", "HSE06 relaxation of the perfect supercell, and band edges in the primitive cell, in our DFT code (156 atoms): 19 s on one H200.", "HSE06 electron–phonon couplings with the band edges in our DFT code (156 atoms): 116 s on one H200.", "DD-r²SCAN in our DFT code: both charges' relaxations, the points of both curves, and the searches for lower electronic states (156 atoms): 205 s on one H200.", "DD-r²SCAN relaxation of the perfect supercell, and band edges in the primitive cell, in our DFT code (156 atoms): 17 s on one H200.", "HISS in our DFT code: both charges' relaxations, the points of both curves, and the searches for lower electronic states (156 atoms): 275 s on one H200.", "HISS relaxation of the perfect supercell, and band edges in the primitive cell, in our DFT code (156 atoms): 28 s on one H200.", "r²SCAN in our DFT code: both charges' relaxations, the points of both curves, and the searches for lower electronic states (156 atoms): 654 s on 32 vCPUs (Intel Xeon).", "r²SCAN relaxation of the perfect supercell, and band edges in the primitive cell, in our DFT code (156 atoms): 12 s on one H200."]}